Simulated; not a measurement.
{"formula": "BiAsO4", "space_group": "P2_1/c", "property": "point defect", "of": {"defect": "Si on As's site"}, "method": {"name": "HSE06 supercell at one k-point, with the atoms held where r²SCAN left them after a search in PBEsol, and corrected for its size", "program": "VASP 6.6.1, with our DFT code for the band gap and the permittivities, and pydefect 0.10.1 for the correction", "known_error": "Only two deep acceptors' levels were checked, which were 0.06 and 0.13 eV deeper than measured; it binds localised holes less deeply than our study in r²SCAN, by up to 2 eV in the widest gaps."}, "notes": ["Charges from +1 to −1 were calculated, in a supercell of 72 atoms whose images lie 9.9 Å apart. There, at one mean-value k-point, away from Γ, VASP relaxed ten defect structures with PBEsol, and then, with r²SCAN, the best at each charge that the defect held. A relaxation stops, often at its first step in the second functional, once it is predicted to gain under 4 meV more in the first or 8 meV in the second, and that gain is counted. One that runs out of steps may have up to 50 meV left. The size correction (after Kumagai and Oba) uses a static permittivity of 23 to 73 by axis.", "This Si has no valence electron left to give once the defect's charge is −1, so at +1 the further holes are on the host's atoms. Only the nearest neighbours are listed, so longer bonds may be left out.", "In such a compound of Bi, HSE06's gap may be too wide as well as too narrow, and the levels' depths err with it.", "The remaining notes are on the crystal's structure and ground state.", "With spin–orbit coupling a gap in r²SCAN is usually too narrow, so it needn't be nearer the real one than the gap without."], "caution": "Some of these results are doubtful; see the notes after them.", "values": {"host_band_gap_eV": 4.82, "stable_charges": null, "transition_levels": [{"charges": "+1/0", "above_valence_band_eV": null, "below_conduction_band_eV": null}, {"charges": "0/-1", "above_valence_band_eV": null, "below_conduction_band_eV": null}]}, "structure": {"cell": {"a": 6.744, "b": 7.206, "c": 8.301, "beta": 126.66}, "sites": [["Bi", "4e", 0.1971, 0.1323, 0.2824], ["As", "4e", 0.3137, 0.6636, 0.202], ["O", "4e", 0.1347, 0.6433, 0.6124], ["O", "4e", 0.1629, 0.5035, 0.2372], ["O", "4e", 0.3599, 0.6018, 0.0267], ["O", "4e", 0.3878, 0.2076, 0.1084]], "relaxed_in": "r²SCAN", "starting_structure": "a measured one from the Crystallography Open Database"}, "ground_state": {"method": "r²SCAN", "program": "our DFT code", "energy_above_hull_meV_per_atom": 0, "magnetic_order": "none"}, "notes_on_the_results": {"notes": ["VASP then ran HSE06 on three of the defect's structures and on the perfect cell, with the atoms held. Those are the states that were stable in r²SCAN or might become so, and the hybrid hasn't tested any other charge. The valence-band top is the perfect cell's highest level, moved by r²SCAN's step from its k-point to the true top, and the gap of 4.8 eV is HSE06's by our DFT code. These values leave out spin–orbit coupling, which narrows the ground state's gap by 0.48 eV.", "As the Fermi level rises through the gap, the defect's charge seems to go from +1 to 0, then −1. (+1/0) isn't settled: at a charge of 0, the study in r²SCAN, with self-interaction taken out, traps its hole, and the hybrid binds it less than that study does, and by under 0.6 eV if at all, on a structure from that study. The charge of +1 may not be stable at all, since the state at a charge of 0 may lie lower. (0/−1) isn't settled: at a charge of 0, the study in r²SCAN, with self-interaction taken out, traps its hole, and the hybrid binds it less than that study does, and by under 0.6 eV if at all, on a structure from that study. Whatever that state's energy, the charges +1 and −1 cross 0.53 eV above the valence-band top and 4.29 eV below the conduction-band bottom, so the acceptor level is at least that deep.", "Counting from the valence-band top, the study from r²SCAN's energies, in the same gap, has (0/−1) at 1.01 eV. That study's energy at a charge of 0 isn't plain r²SCAN's, whose self-interaction tends to spread a carrier. The trapped hole's energy is taken from its orbital, as calculated in the same structure without that carrier.", "At a charge of −1, it has 4 O at 1.63 to 1.66 Å, where As had 4 O at 1.67 to 1.72 Å. At a charge of +1, it has 4 O at 1.56 to 1.68 Å, where As had 4 O at 1.67 to 1.72 Å, and lies 0.4 Å off the site, and one O atom has moved 0.9 Å off its site, and two O have formed a bond of 1.58 Å.", "With self-interaction taken out, the study in r²SCAN traps a hole 1.01 eV from the valence-band top, at a charge of 0. Methods can differ by half an eV or more on such a carrier, even on one structure.", "These further numbers aren't settled. A state at a charge of 0 isn't counted, since a carrier is bound less than in r²SCAN with its self-interaction taken out. If it is counted, then by HSE06's own states, at +1, 0 and −1, (+1/0) lies 0.47 eV above the valence-band top, and (0/−1) lies 0.58 eV above the valence-band top.", "No starting structure put a second hole into the first one's distortion, so a state with two may lie lower than any here, which would deepen its level or add one.", "Another form of this crystal is 1 meV per atom lower, so this one may be unstable to a distortion that this supercell can't hold.", "The remaining notes are on the crystal's structure and ground state.", "Without spin–orbit coupling, a wide gap in r²SCAN of an oxide of Bi is typically within about 10% of the measured edge of absorption."]}, "run_times": {"this_property": ["Our DFT code, r²SCAN single point (24 atoms, 36 k-points): 14 s on 4 vCPUs (AMD EPYC).", "Our DFT code, HSE06 single point with band energies (24 atoms, 20 k-points, bands at 5 k-points): 2.2 min on 16 vCPUs (AMD EPYC).", "Our DFT code, r²SCAN single point with band energies (24 atoms, 60 k-points, bands at 4 k-points): 23 s on 4 vCPUs (AMD EPYC).", "Our DFT code, r²SCAN DFPT Γ-point phonons, permittivity and Born charges with their ground state (24 atoms, 36 k-points, further k-points of its own for the field's response): 76 s on 16 vCPUs (AMD EPYC).", "pydefect, finite-size charge corrections, 18 runs: 2 to 4 s each on 4 vCPUs, summing to 49 s.", "Its runs, timed or not, include those on the perfect crystal, and the semilocal search for the defect's structures."]}}